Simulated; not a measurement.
{"formula": "K4CoIr3S8", "space_group": "R-3m", "property": "Mössbauer parameters", "of": {"nucleus": "193Ir"}, "method": {"name": "r²SCAN", "program": "dft", "known_error": "These runs use's own PAW data, which differ from the ground state's."}, "notes": ["Spin–orbit coupling is left out, which can move the gradients at and beside Ir. In our tests it moved some heavy elements' by next to nothing, and Bi's in Bi₂Se₃ by over half."], "structure": {"cell": {"a": 7.318, "c": 20.3}, "sites": [["K", "3a", 0, 0, 0], ["K", "9e", 0.5, 0, 0], ["Co", "3b", 0, 0, 0.5], ["Ir", "9d", 0.5, 0, 0.5], ["S", "6c", 0, 0, 0.2224], ["S", "18h", 0.1629, 0.8371, 0.5552]], "relaxed_in": "r²SCAN", "starting_structure": "a calculated one from the Alexandria database"}, "values": {"sites": {"Ir": {"isomer_shift_mm_per_s": -0.8, "quadrupole_splitting_mm_per_s": 1.64, "Vzz_1e21_V_per_m2": 9.78, "asymmetry": 0.74, "Vzz_axis": "along c"}}}, "ground_state": {"method": "r²SCAN", "program": "dft", "energy_above_hull_meV_per_atom": 23, "magnetic_order": "none"}, "notes_on_the_results": {"notes": ["The parameters are for atoms at rest. Velocities are for the γ ray of 73 keV. The splitting has the sign of eQVzz, for the ground level's tabulated quadrupole moment Q of +751 mb (Stone, IAEA, INDC(NDS)-0833, 2021).", "By Löwdin's projections in the DFT code, Ir's d orbitals hold 7.86 electrons, and dxy + dx²−y² − (dxz + dyz)/2 − dz² is −0.16, with z along the axis of Vzz. These counts move charge from anions to cations, so they compare only between sites with like neighbours, and to about 0.03 electron. A positive imbalance makes Vzz more positive, but uneven p orbitals, which aren't counted, often outweigh it.", "The isomer shift is against Ir metal, from the density at the nucleus by a straight line that is fitted to the measured shifts of 7 sites. So few sites make the known error itself unsure, and five of them are complex ions, which we calculated in salts of our own choice.", "The remaining notes are on the crystal's structure and ground state.", "At its size, the gap in r²SCAN is typically 20 to 40% too narrow, by our tests, and can be under half the real one."]}, "run_times": {"this_property": ["r²SCAN single point with electric field gradients (16 atoms, 5×5×5 k-mesh): 17 s on 4 vCPUs (Intel Xeon).", "r²SCAN single point (16 atoms, 5×5×5 k-mesh): 24 s on 4 vCPUs (Intel Xeon).", "Together these used 2.7 vCPU-minutes."]}}